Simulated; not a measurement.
{"formula": "MgV2O6", "space_group": "Pbcn", "property": "point defect", "of": {"defect": "Li on Mg's site"}, "method": {"name": "DD-RSH-CAM supercell at one k-point, with the atoms held where r²SCAN left them after a search in PBEsol, and corrected for its size", "program": "VASP 6.6.1, with our DFT code for the band gap and the permittivities, and pydefect 0.10.1 for the correction", "known_error": "Four deep acceptors' levels were 0.4 to 1.2 eV deeper than measured."}, "notes": ["Charges from +1 to −1 were calculated, in a supercell of 144 atoms whose images lie 11.1 Å apart. There, at one mean-value k-point, away from Γ, VASP relaxed eight defect structures with PBEsol, and then, with r²SCAN, the best at each charge that the defect held. A relaxation stops, often at its first step in the second functional, once it is predicted to gain under 4 meV more in the first or 8 meV in the second, and that gain is counted. One that runs out of steps may have up to 50 meV left. The size correction (after Kumagai and Oba) uses a static permittivity of 17 to 29 by axis.", "VASP then ran DD-RSH-CAM on three of the defect's structures and on the perfect cell, with the atoms held. Those are the states that were stable in r²SCAN or might become so, and the hybrid hasn't tested any other charge. The valence-band top is the perfect cell's highest level, moved by r²SCAN's step from its k-point to the true top, and the gap of 4.5 eV is DD-RSH-CAM's by our DFT code. DD-RSH-CAM's share of exact exchange falls from 100% at short range to 18% at long range, which is the inverse of the crystal's electronic permittivity, and is half way between at 0.3 Å. Where a band edge is made of d levels whose shell isn't full, DD-RSH-CAM's gap can be far too wide: by 1 to 3 eV in the monoxides from MnO to NiO (Liu et al., 2020, J. Phys.: Condens. Matter 32, 015502). In our tests it is 0.7 eV too wide in TiO₂, whose shell is empty, and in LiCoO₂, whose cobalt has no moment, it is 6.5 eV where HSE06 gives 4.2.", "This Li has no valence electron left to give once the defect's charge is −1, so at +1 the further holes are on the host's atoms, some of which may have formed a new bond. Only the nearest neighbours are listed, so longer bonds may be left out.", "The remaining notes are on the crystal's structure and ground state.", "A real form can lie above another if it is made at high pressure or temperature. DFT can also misrank two forms, as r²SCAN puts rutile above anatase, and hcp Co above bcc.", "In our tests on thirteen oxides of pentavalent V, the gap in r²SCAN was from 13% narrower than the measured one to 30% wider, and more often wider."], "caution": "Some of these results are doubtful; see the notes after them.", "values": {"host_band_gap_eV": 4.48, "stable_charges": null, "transition_levels": [{"charges": "+1/-1", "above_valence_band_eV": null, "below_conduction_band_eV": null}]}, "structure": {"cell": {"a": 13.548, "b": 5.57, "c": 4.8}, "sites": [["Mg", "4c", 0, 0.1825, 0.25], ["V", "8d", 0.1624, 0.3154, 0.7452], ["O", "8d", 0.0837, 0.1219, 0.6022], ["O", "8d", 0.0986, 0.401, 0.0476], ["O", "8d", 0.2464, 0.3617, 0.4021]], "relaxed_in": "r²SCAN", "starting_structure": "a calculated one from the Materials Project"}, "ground_state": {"method": "r²SCAN", "program": "our DFT code", "energy_above_hull_meV_per_atom": 21, "magnetic_order": "none"}, "notes_on_the_results": {"notes": ["The study in r²SCAN has these doubts. At a charge of +1, but for the move of the valence-band top to HSE06's, holes are bound hardly more deeply than in the perfect crystal, if at all, and may lie on the host. So that charge isn't counted. The charge 0 misses being stable by 0.25 eV. But its hole is taken to move with the valence-band top from r²SCAN to HSE06, which adds 0.63 eV, while those at +1 aren't, in much the same structure. So it may be stable, and its energy and levels aren't settled. Whether a charge more positive than 0 is stable isn't known, since that turns on an energy that this method can't give. The hybrid ran only on its structures, so a level beside a charge of +1 isn't settled here either.", "As the Fermi level rises through the gap, the defect's charge seems to go from +1 to −1. (+1/−1) isn't settled, and came out 1.52 eV above the valence-band top and 2.96 eV below the conduction-band bottom. It takes more than one electron at once, but there the charge 0 lies 0.09 eV higher, so near that a negative U isn't shown.", "Counting from the valence-band top, the study from r²SCAN's energies, in HSE06's gap of 3.6 eV, has (+1/−1) at 0.74 eV. That puts (+1/−1) 2.83 eV below HSE06's conduction-band bottom. Not all of that study's levels are settled.", "At a charge of −1, it has 6 O at 2.05 to 2.20 Å, where Mg had 6 O at 2.05 to 2.16 Å. At a charge of +1, it has 6 O at 2.01 to 2.24 Å, where Mg had 6 O at 2.05 to 2.16 Å, and one O atom has moved 1.0 Å off its site.", "At a charge of +1, DD-RSH-CAM leaves a force of 1.9 eV/Å, net of any in the perfect cell, on an atom, so that state might gain up to some tenths of an eV by relaxing.", "The remaining notes are on the crystal's structure and ground state.", "The crystal lies 21 meV per atom above another structure of this formula, one built by analogy with a form of NiV₂O₆, in space group C2/c.", "Another structure of this formula, a measured one (COD 1522587) in space group C2/m, lies 8 meV per atom below the crystal."]}, "run_times": {"this_property": ["Our DFT code, r²SCAN DFPT permittivity and Born charges with their ground state (36 atoms, 40 k-points, further k-points of its own for the field's response): 96 s on 16 vCPUs (Intel Xeon).", "Our DFT code, RPA@r²SCAN dielectric matrix at one q-point with its ground state (36 atoms, 4 k-points, 1,511 empty bands, 150 eV screening cutoff): 84 s on 16 vCPUs (AMD EPYC).", "Our DFT code, DD-RSH-CAM single point (36 atoms, 24 k-points): 3.1 min on 16 vCPUs (AMD EPYC).", "Our DFT code, DD-RSH-CAM's screened stand-in single point with band energies (36 atoms, 24 k-points, bands at 2 k-points): 2.9 min on 16 vCPUs (AMD EPYC).", "Our DFT code, r²SCAN single point (36 atoms, 24 k-points): 20 s on 4 vCPUs (AMD EPYC).", "Our DFT code, HSE06 single point with band energies (36 atoms, 24 k-points, bands at 2 k-points): 2.7 min on 16 vCPUs (AMD EPYC).", "Our DFT code, r²SCAN single point with band energies (36 atoms, 64 k-points, bands at 4 k-points): 12 s on 16 vCPUs (AMD EPYC).", "Our DFT code, r²SCAN DFPT Γ-point phonons, permittivity and Born charges with their ground state (36 atoms, 40 k-points, further k-points of its own for the field's response): 2.1 min on 16 vCPUs (AMD EPYC).", "pydefect, finite-size charge corrections, 17 runs: 3 to 8 s each on 4 vCPUs (AMD EPYC), summing to 64 s.", "Its runs, timed or not, include those on the perfect crystal, and the semilocal search for the defect's structures."]}}